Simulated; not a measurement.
{"formula": "RbMoO3(IO3)", "space_group": "Pna2_1", "property": "point defect", "of": {"defect": "Mo vacancy"}, "method": {"name": "r²SCAN supercell at one k-point, searched from several starting structures in PBEsol, corrected for its size, and set against HSE06's band edges", "program": "VASP 6.6.1, with our DFT code for the band edges and the permittivity, and pydefect 0.10.1 for the correction"}, "notes": ["Charges from +2 to −6 were calculated, in a supercell of 72 atoms whose images lie 10.7 Å apart. There, at one mean-value k-point, away from Γ, VASP relaxed 62 defect structures with PBEsol, and then, with r²SCAN, the best at each charge that the defect held. A relaxation stops, often at its first step in the second functional, once it is predicted to gain under 4 meV more in the first or 8 meV in the second, and that gain is counted. One that runs out of steps may have up to 50 meV left. The size correction (after Kumagai and Oba) uses a static permittivity of 9 to 22 by axis.", "Each charge's spin was chosen at a k-point that splits degenerate levels, and in PBEsol unless another came close there, so a higher one may be the true one. Only the nearest neighbours are listed, so longer bonds may be left out.", "The remaining notes are on the crystal's structure and ground state.", "The gap in r²SCAN is typically 20 to 30% too narrow, by our tests."], "caution": "Some of these results are doubtful; see the notes after them.", "values": {"stable_charges": null, "transition_levels": null, "formation_energy_with_fermi_level_at_valence_band_top_eV": null, "formation_energy_with_fermi_level_in_mid_gap_eV": null}, "structure": {"cell": {"a": 7.744, "b": 10.315, "c": 7.38}, "sites": [["Rb", "4a", 0.0198, 0.1193, 0], ["Mo", "4a", 0.0073, 0.4697, 0.2326], ["I", "4a", 0.2219, 0.7407, 0.0678], ["O", "4a", 0.0611, 0.5183, 0.9744], ["O", "4a", 0.0717, 0.1556, 0.5623], ["O", "4a", 0.1319, 0.6516, 0.6687], ["O", "4a", 0.1359, 0.6596, 0.2705], ["O", "4a", 0.2016, 0.3916, 0.2653], ["O", "4a", 0.2193, 0.39, 0.684]], "relaxed_in": "r²SCAN", "starting_structure": "a measured one from the Crystallography Open Database"}, "ground_state": {"method": "r²SCAN", "program": "our DFT code", "energy_above_hull_meV_per_atom": 0, "magnetic_order": "none"}, "notes_on_the_results": {"notes": ["The band edges are HSE06's, by our DFT code, 3.8 eV apart. Aligned by the mean electrostatic potential, HSE06's valence-band top lies 0.61 eV below r²SCAN's, and its conduction-band bottom 0.32 eV above r²SCAN's, whose gap is 2.83 eV with the supercell's settings. These values leave out spin–orbit coupling, which hardly changes the ground state's gap. Unless it is said below, a deep level stays put while those edges move, so its depth changes by that edge's shift.", "The defect's levels aren't settled, since at a charge of −6 the whole cell rearranged. Started from the same rearrangement, the perfect supercell gains nothing that matters in PBEsol, so the rearrangement is the defect's own, and reaches too far for this cell.", "The study goes on without counting those runs of the defect, so none of the numbers below is settled. That leaves no calculated state at a charge of −6, though one there may be stable. It may lie far lower, so any formation energy below may be far too high, and any charge beyond those that were calculated is a guess. As the Fermi level rises through the gap, the defect's charge goes from +2 to +1, then −2, then −5. (+2/+1) lies 0.55 eV above the valence-band top and 3.21 eV below the conduction-band bottom. (+1/−2) lies 1.48 eV above the valence-band top and 2.27 eV below the conduction-band bottom. It takes more than one electron at once (negative U), and there the charge 0 lies 0.31 eV higher and −1 lies 0.22 eV higher. (−2/−5) lies 3.19 eV above the valence-band top and 0.56 eV below the conduction-band bottom. It takes more than one electron at once (negative U), and there the charge −3 lies 0.16 eV higher and −4 lies 0.33 eV higher.", "At a charge of −5, with one unpaired electron and 63% of the atoms' spin on two O and one I, one O atom nearby moves 2.0 Å away from the site, and then has 1 I at 1.84 Å. At a charge of −2, with two unpaired electrons and 97% of the atoms' spin on two O, one O atom nearby moves 1.2 Å, and then has 1 O at 1.22 Å. At a charge of +1, with one unpaired electron and 71% of the atoms' spin on two O, one O atom nearby moves 2.1 Å, into the empty site, and then has 1 O at 1.24 Å, while one other O atom moves 1.5 Å, and 4 atoms have between them formed 2 O–O bonds of 1.24 to 1.30 Å. At a charge of +2, one O atom nearby moves 1.4 Å towards the site, and then has 2 O at 1.30 to 1.52 Å, while one other O atom moves 1.3 Å towards the site, and 4 atoms have between them formed 3 O–O bonds of 1.28 to 1.52 Å.", "Formation energy, not settled: 2.15 eV with the Fermi level in mid-gap (0.91 eV at the valence-band top and −3.30 eV at the conduction-band bottom), with a chemical potential, counted from the element at 0 K, of −8.38 eV for Mo, in equilibrium with I₂ gas at 1000 K and 1 bar, solid Rb₂Mo₃O₁₀ from the Materials Project and solid RbIO₃ from the Materials Project. By these energies the crystal can't form from I₂ and O₂ at 1000 K and 1 bar (−1.06 eV for I and −1.10 eV for O), so the growth that needs the least of those gases is taken, whether or not it is the best. Where the energy is below zero, the defect would form until it had moved the Fermi level.", "At a charge of +1 the defect can capture an electron from the conduction-band bottom, which frees 1.96 eV. Its luminescence isn't settled, since its levels aren't, so these numbers are only for information. The atoms then move, by 6.6 amu^½ Å in mass-weighted distance, and give 1.19 eV to phonons, so the emission peaks at 0.78 eV. Of that relaxation, 0.32 eV is the correction for the cell's size, mostly for the ions' polarisation beyond it. The motion and its forces are only those within the cell. By the forces that set off that motion, the phonons' mean energy is 70 meV, and so the Huang–Rhys factor is 17. That makes the band 0.68 eV wide at half its height in the cold, and 0.73 eV at 300 K. The two states' parabolas cross 0.13 eV up, which is the classical barrier to capture without light. Any error in HSE06's gap passes into these energies. This capture is at the level (+1/0), 1.79 eV above the valence-band top and 1.96 eV below the conduction-band bottom. That isn't among the levels above, since the state at a charge of 0 misses being stable by 0.31 eV where it comes nearest. In that state, one O atom nearby moves 2.1 Å, into the empty site, and then has 2 O at 1.42 to 1.45 Å, while one other O atom moves 1.4 Å, and 4 atoms have between them formed 3 O–O bonds of 1.42 to 1.45 Å.", "At a charge of +2, −2, −4 and −6 at least one starting structure didn't settle, or rearranged the whole cell, and is left out. At a charge of −4 or above, the vacancy's holes can bond the anions around it in many ways. So further starting structures brought those anions together, or moved one towards the empty site. The most promising new structures, if any, were also relaxed in r²SCAN, and count where it finds them clearly lower. A still lower one isn't ruled out. At a charge of −5 the correction for the cell's size is 2.8 eV. It takes the charge as a point, and hasn't been tested here at so high a charge, so what rests on that state is less sure than usual.", "These further numbers aren't settled. A state at a charge of −6 isn't counted, since the whole cell rearranged. If it is counted, then by r²SCAN's own states, at +2, +1, 0, −1, −2, −3, −4, −5 and −6, (−2/−6) lies 0.75 eV below the conduction-band bottom."], "on_the_method": {"known_error": "This sort of defect wasn't checked systematically, but donors' levels deeper than 0.1 eV were 0.4 eV from measured ones on average, and anion vacancies' 0.6 eV; formation energies were 0.5 eV off for Schottky and Frenkel pairs, nearly all in halides, and a like calculation of neutral oxygen vacancies was 0.8 eV off."}}, "run_times": {"this_property": ["Our DFT code, r²SCAN single point (36 atoms, 3×3×3 k-mesh): 49 s on 4 vCPUs (Intel Xeon).", "Our DFT code, HSE06 single point with band energies (36 atoms, 3×3×3 k-mesh, bands at 2 k-points): 3.5 min on 32 vCPUs (Intel Xeon).", "Our DFT code, r²SCAN single point with band energies (36 atoms, 32 k-points, bands at 4 k-points): 21 s on 16 vCPUs (Intel Xeon).", "Our DFT code, r²SCAN DFPT Γ-point phonons, permittivity and Born charges with their ground state (36 atoms, 36 k-points, further k-points of its own for the field's response): 7.3 min on 16 vCPUs (Intel Xeon).", "pydefect, finite-size charge corrections, 66 runs: 2 to 3 s each on 4 vCPUs, summing to 2.3 min.", "Its runs, timed or not, include those on the perfect crystal, and any on an element, but not those behind its hull of competing phases."]}}